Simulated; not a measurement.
{"formula": "Sr", "space_group": "Fm-3m", "property": "the elastic constants, and the bulk, shear and Young's moduli, in a hybrid", "method": {"name": "small strains in a hybrid, starting from the crystal as relaxed in r²SCAN0", "program": "dft", "run_in": "r²SCAN0", "as_run": ["There are no reliable elastic constants in r²SCAN0. The change in r²SCAN's energies between the two k-meshes doesn't fit a stress that is linear in the strain, so it can't correct for the coarse k-mesh."], "in_general": "The crystal is strained slightly along each independent direction, in the hybrid that relaxed it and its own magnetic order. Each cell's atoms are relaxed on a coarse k-mesh, and r²SCAN's change of stress on a fine one corrects for that, except in a magnetic or correlated insulator, or where a strain nearly closes r²SCAN's gap. The moduli are Hill's means at 0 K. The DFT code relaxes the crystal and each strained cell's atoms, and gives the stresses. Our own scripts combine them and fit the constants.", "caveats": ["Those differ slightly, which adds to the error of any difference between the runs, and can by itself fail a check."]}, "caution": "Some of these results are doubtful; see the notes after them.", "values": {"bulk_modulus_in_GPa": null, "shear_modulus_in_GPa": null, "Young's_modulus_in_GPa": null}, "structure": {"cell": {"a": 6.154}, "sites": [["Sr", "4a", 0, 0, 0]], "relaxed_in": "r²SCAN0", "starting_structure": "a measured one from the Crystallography Open Database"}, "notes_on_the_results": {"notes": ["There are no reliable elastic constants in r²SCAN0. The change in r²SCAN's energies between the two k-meshes doesn't fit a stress that is linear in the strain, so it can't correct for the coarse k-mesh.", "A linear fit to the stresses all the same gives, in GPa, C₁₁ = 14.5, C₁₂ = 11.3, C₄₄ = 15.1 (atoms relaxed under strains of about 2%). Hill's mean of those gives a bulk modulus of 12.4 GPa and a shear modulus of 6.5 GPa. These numbers may be far off, and don't count as results."]}, "run_times": {"this_calculation": ["r²SCAN relaxation in a fixed cell for the elastic constants (1 atom, 19×19×19 k-mesh, spin-polarised, 1 step): 29 s on 4 vCPUs (Intel Xeon).", "r²SCAN relaxation in a fixed cell for the elastic constants, 2 runs (1 atom, 19×19×19 k-mesh, spin-polarised, 1 step): 26 to 34 s each on 16 vCPUs (AMD EPYC).", "r²SCAN0 relaxation in a fixed cell for the elastic constants, 3 runs (1 atom, 9×9×9 k-mesh, spin-polarised, 1 step): 29 to 95 s each on 16 vCPUs (AMD EPYC), summing to 3.2 min.", "r²SCAN single point for the elastic constants, 10 runs (1 atom, spin-polarised): from 5 s to 27 s (both of those: 9×9×9 k-mesh) on 4 vCPUs, summing to 3.2 min.", "r²SCAN single point for the elastic constants, 3 runs (1 atom, 19×19×19 k-mesh, spin-polarised): 29 s to 2.8 min each on 4 vCPUs, summing to 5.5 min.", "r²SCAN0 single point for the elastic constants, 2 runs (1 atom, 10×10×10 k-mesh, spin-polarised): 65 s to 1.9 min each on 16 vCPUs (AMD EPYC).", "Together these used 2.5 vCPU-hours."]}}